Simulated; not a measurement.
{"formula": "Li2GeF6", "space_group": "P321", "property": "elastic stiffness", "method": {"name": "r²SCAN, from the stresses under strains of about 1% with the atoms relaxed, at 0 K", "program": "dft", "known_error": "In our tests of r²SCAN on semiconductors and insulators without moments, the bulk modulus was typically 6% from the measured one (167 crystals), and the shear modulus 4%, mostly too high (57)."}, "notes": ["The constants are the independent ones, in Voigt's notation, with x along a and y in the plane of a and b.", "The first three moduli are a polycrystal's, as Hill's means of Reuss's and Voigt's bounds, and they give the sound speeds and the Debye temperature. The hydrostatic bulk modulus is a single crystal's, in the limit of zero pressure. The minimum conductivity is Cahill's estimate of what vibrations alone would carry in the same solid fully disordered, at high temperature, and isn't the crystal's.", "An elastically stable crystal can still have unstable vibrations.", "The remaining notes are on the crystal's structure and ground state.", "The gap of a halide in r²SCAN is typically 25 to 35% too narrow, by our tests."], "structure": {"cell": {"a": 8.371, "c": 4.566}, "sites": [["Li", "3e", 0.3664, 0, 0], ["Li", "3f", 0.7012, 0, 0.5], ["Ge", "1a", 0, 0, 0], ["Ge", "2d", "1/3", "2/3", 0.4908], ["F", "6g", 0.0968, 0.2053, 0.2216], ["F", "6g", 0.1288, 0.5788, 0.2676], ["F", "6g", 0.2235, 0.4611, 0.7132]], "relaxed_in": "r²SCAN", "starting_structure": "a measured one from the Crystallography Open Database"}, "values": {"bulk_modulus_GPa": 50.0, "shear_modulus_GPa": 28.3, "young_modulus_GPa": 71.5, "poisson_ratio": 0.26, "elastically_stable": true, "elastic_constants_GPa": {"C11": 100, "C12": 35.6, "C13": 27.4, "C33": 75.3, "C44": 24.6, "C14": 1.2}, "density_g_per_cm3": 3.6, "hydrostatic_bulk_modulus_GPa": 49.3, "bulk_modulus_bounds_GPa": [49.3, 50.7], "shear_modulus_bounds_GPa": [28.0, 28.6], "universal_anisotropy_index": 0.13, "bulk_over_shear_modulus": 1.77, "young_moduli_along_x_y_z_GPa": [82.6, 82.6, 64.2], "linear_compressibilities_along_x_y_z_per_TPa": [5.5, 5.5, 9.28], "longitudinal_sound_speed_km_per_s": 4.93, "transverse_sound_speed_km_per_s": 2.8, "mean_sound_speed_km_per_s": 3.12, "debye_temperature_K": 427, "minimum_lattice_thermal_conductivity_W_per_m_K": 1.2}, "ground_state": {"method": "r²SCAN", "program": "dft", "energy_above_hull_meV_per_atom": 0, "magnetic_order": "none"}, "run_times": {"this_property": ["r²SCAN relaxation in a fixed cell for the elastic constants, 2 runs (27 atoms, 84 k-points): 25 s (3 steps) and 1.9 min (4 steps) on 4 vCPUs (Intel Xeon).", "r²SCAN relaxation in a fixed cell for the elastic constants, 3 runs (27 atoms, 84 k-points): from 4 s (4 steps) to 4 s (5 steps) on one H100 GPU, summing to 12 s.", "Together these used 9.1 vCPU-minutes and 12 s of an H100."]}}